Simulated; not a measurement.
{"formula": "BaGdF5", "space_group": "C2/c", "property": "lattice thermal conductivity", "of": {"temperature_K": 300}, "method": {"name": "the phonons' Boltzmann equation with three-phonon, four-phonon and isotope scattering but none by spins, and wave-like tunnelling between branches, on forces from r²SCAN", "program": "The DFT code, phono3py 4.13 and FourPhonon 1.3, with our own scripts for the force constants", "known_error": "In our test of r²SCAN near 300 K on 7 crystals with such strongly damped phonons, it was typically a factor of 1.4 from the measured value, and mostly too low. None of those was a metal or a magnet, or held hydrogen."}, "notes": ["The crystal is taken as perfectly ordered, and any mixing of its elements on one kind of site, as in a solid solution, would usually lower the conductivity, and greatly if their masses differ widely.", "The conductivity is a mean over directions, for the perfect lattice as it is at 0 K, whether or not that survives to this temperature.", "The force constants were fitted to the forces in 100 randomly displaced supercells, with Born charges found by perturbation theory with PBEsol, on the crystal as relaxed in that.", "The forces are those of the ferromagnetic state that was calculated, at 0 K. Heat that the spins carry is left out, and so is their scattering of phonons. That scattering would lower the lattice's part, above all where the spins are disordered. In our test at 300 K, MnF₂, MnO and MnTe, and NiO and Fe₂O₃ with a U, came out at 0.7 to 1.4 times their measured conductivities, but Cr₂O₃ at 3.4 times.", "The strongest bonds set the cubic forces' share, which says little of a loosely held atom.", "The carriers' medians are weighted by the heat that each mode carries, and that of the free path needn't be the product of the other two. These medians follow whichever modes still carry the heat, so more scattering can raise them.", "Branches are counted from the lowest at each wavevector.", "The phonons' mesh has 594 wavevectors, and a listed mode's share of the heat is that of all its equivalent wavevectors together. The modes nearest Γ also stand for the longer waves that the mesh misses, so their shares, and those of the lowest frequencies, depend on the mesh. The four-phonon rates are sampled at random, so the lifetime and share of a mode that is scattered mostly that way can be far off.", "Tunnelling between branches is in the conductivity, and is left out of the shares of the heat and of the medians.", "An element's sites are numbered in the order in which the structure lists them.", "The heat capacity and the diffusivity too are the vibrations' alone.", "Wavevectors q are in the reciprocal axes of the conventional cell. After ≡ comes the shortest equivalent one.", "The remaining notes are on the crystal's structure and ground state.", "The gap of a halide in r²SCAN is typically 25 to 35% too narrow, by our tests.", "r²SCAN can choose the wrong magnetic order, or give one to a crystal that really has none."], "caution": "Some of these results are doubtful; see the notes after them.", "structure": {"cell": {"a": 4.453, "b": 16.323, "c": 5.929, "beta": 92.72}, "sites": [["Ba", "4e", 0, 0.1738, 0.25], ["Gd", "4e", 0, 0.4255, 0.25], ["F", "4e", 0, 0.8798, 0.25], ["F", "8f", 0.0107, 0.3145, 0.008], ["F", "8f", 0.2291, 0.4642, 0.5956]], "relaxed_in": "r²SCAN", "starting_structure": "a guess, made by putting other elements into another crystal's structure, and relaxing or resizing it with learned potentials"}, "values": {"conductivity_W_per_m_K": 2.0, "conductivity_by_axis_W_per_m_K": {"a": 2.4, "b": 1.4, "c": 2.2}, "principal_conductivities_W_per_m_K": [1.4, 1.9, 2.7], "isotopically_pure_conductivity_W_per_m_K": 2.0, "conductivity_in_100_nm_grains_W_per_m_K": 1.7, "conductivity_by_axis_within_one_100_nm_grain_W_per_m_K": {"a": 2.1, "b": 1.2, "c": 1.9}, "frequency_below_which_heat_is_carried_in_100_nm_grains_cm-1": {"50%": 58, "90%": 206}, "percent_of_heat_by_the_lowest_three_branches_in_100_nm_grains": 56, "lattice_thermal_diffusivity_mm2_per_s": 0.83, "isochoric_heat_capacity_MJ_per_m3_K": 2.42, "heat_carriers": {"median_free_path_nm": 10, "median_speed_km_per_s": 2.2, "median_lifetime_ps": 4.2, "percent_of_heat_capacity_that_carries_half_the_heat": 1.2}, "frequency_below_which_heat_is_carried_cm-1": {"50%": 50, "90%": 179}, "percent_of_heat_by_frequency_cm-1": {"0 to 50": 50, "50 to 100": 29, "100 to 150": 9, "150 to 200": 3, "200 to 250": 3, "250 to 300": 3, "over 300": 3}, "percent_of_heat_by_branch": {"1": 17, "2": 28, "3": 18, "4": 6, "5": 4, "6": 3, "7 to 42": 24}, "modes_that_carry_the_most_heat": [{"branch": 3, "at": "q = (0, 1/3, 0)", "equivalent_wavevectors": 2, "frequency_cm-1": 31, "speed_km_per_s": 4.5, "lifetime_ps": 17, "percent_of_heat": 2.5}, {"branch": 3, "at": "q = (0, 0, 1/9)", "equivalent_wavevectors": 2, "frequency_cm-1": 25, "speed_km_per_s": 4.1, "lifetime_ps": 22, "percent_of_heat": 2.4}, {"branch": 3, "at": "q = (1/11, 0, 0)", "equivalent_wavevectors": 2, "frequency_cm-1": 32, "speed_km_per_s": 4.5, "lifetime_ps": 15, "percent_of_heat": 2.3}, {"branch": 2, "at": "q = (1/11, 0, 0)", "equivalent_wavevectors": 2, "frequency_cm-1": 19, "speed_km_per_s": 2.8, "lifetime_ps": 34, "percent_of_heat": 2.0}, {"branch": 2, "at": "q = (0, 0, 1/9)", "equivalent_wavevectors": 2, "frequency_cm-1": 18, "speed_km_per_s": 2.9, "lifetime_ps": 34, "percent_of_heat": 1.9}, {"branch": 2, "at": "q = (0, 1/3, 0)", "equivalent_wavevectors": 2, "frequency_cm-1": 16, "speed_km_per_s": 2.4, "lifetime_ps": 42, "percent_of_heat": 1.8}, {"branch": 2, "at": "q = (0, 1/3, 1/9)", "equivalent_wavevectors": 4, "frequency_cm-1": 21, "speed_km_per_s": 2.3, "lifetime_ps": 25, "percent_of_heat": 1.6}, {"branch": 2, "at": "q = (1/11, 1/3, 0)", "equivalent_wavevectors": 4, "frequency_cm-1": 25, "speed_km_per_s": 2.6, "lifetime_ps": 18, "percent_of_heat": 1.5}], "heat_capacity_weighted_anharmonic_linewidth_percent_of_frequency": 4.0, "cubic_forces_at_classical_thermal_displacements_percent_of_harmonic": 19, "four_phonon_percent_of_heat_carrying_phonons_scattering": 17, "tunnelling_percent_of_conductivity": 18}, "ground_state": {"method": "r²SCAN", "program": "dft", "energy_above_hull_meV_per_atom": 0, "magnetic_order": "ferromagnetic", "kind_of_order_is_decided_in_this_method": false}, "notes_on_the_results": {"notes": ["The direction of the lowest principal value lies along b.", "The conductivity would be 20% higher without four-phonon scattering, and unchanged in the relaxation-time approximation.", "Our own correction for the longest sound waves, which phono3py's mesh samples poorly, gives 10% of the conductivity.", "The grains' walls are taken to scatter every phonon. The conductivity in grains includes 0.36 W/(m K) of tunnelling, which was calculated again with the walls' scattering added to the modes' widths. The values by axis within one grain include tunnelling.", "Tunnelling isn't calculated again for the mean values without four-phonon scattering and with one isotope of each element, but is held at 0.36 W/(m K).", "By the fitted force constants, the lowest optical mode at Γ is 49 cm⁻¹, with 44% of its kinetic energy on Ba, 42% on F (22% on F3 and 12% on F1) and 14% on Gd; and the lowest mode of the waves that double the cell, at the zone-boundary point q = (1, 0, 0) ≡ (0, 1, 0), is 21 cm⁻¹, with 61% of its kinetic energy on Ba, 23% on F (14% on F2) and 16% on Gd. Under 40 cm⁻¹ the fit can be off by tens of cm⁻¹, and can hide a weak instability. A mode can be low because its atoms are heavy, so these shares needn't show which atom is held most loosely.", "At 300 K its phonons are strongly damped. Heat then also shifts their frequencies, which is left out, and can change the value by a third or more.", "A separate calculation of its harmonic spectrum, by frozen waves, found no imaginary mode at its own wavevectors.", "The remaining notes are on the crystal's structure and ground state.", "The magnetic order is undecided, since the lowest states are too close to rank with confidence.", "The gap depends on the order: in r²SCAN and on the same k-points, another state, with opposed spins and no net moment, has a gap that is 0.09 eV wider."]}, "run_times": {"this_property": ["Drawing of randomly displaced supercells: 1 s on 4 vCPUs (AMD EPYC).", "r²SCAN single point, 104 runs (spin-polarised): from 9 s (42 atoms, 2×2×2 k-mesh) to 57 s (70 atoms, 4 k-points) on 16 vCPUs, summing to 43 min.", "PBEsol single point (14 atoms, 40 k-points, spin-polarised): 11 s on 4 vCPUs (Intel Xeon).", "PBEsol single point (14 atoms, 216 k-points, spin-polarised): 18 s on 16 vCPUs (Intel Xeon).", "PBEsol relaxation (14 atoms, 40 k-points, spin-polarised, 6 steps): 10 s on 16 vCPUs (Intel Xeon).", "PBEsol single point with band energies, 2 runs (14 atoms, 216 k-points, spin-polarised): 31 s (bands at 44 k-points) and 57 s (bands at 122 k-points) on 16 vCPUs (Intel Xeon).", "PBEsol DFPT permittivity and Born charges with their ground state (14 atoms, 40 k-points, further k-points of its own for the field's response, spin-polarised): 33 s on 16 vCPUs (Intel Xeon).", "phono3py and FourPhonon, phonon Boltzmann transport with three-phonon scattering and randomly sampled four-phonon processes, after a fit of force constants to given forces (14 atoms, 594 three-phonon q-points): 4.7 min on 16 vCPUs (AMD EPYC).", "Together these used 14 vCPU-hours."]}}